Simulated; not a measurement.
{"formula": "Sr3Ag2", "space_group": "R-3", "property": "surface energy and work function", "of": {"face": "(0 1 -1 2)", "terminations": ["Sr, with Ag at 0.45 Å beneath it as cut", "Ag, with Sr at 0.87 Å beneath it as cut"]}, "method": {"name": "r²SCAN on a slab", "program": "dft", "known_error": "In our r²SCAN tests, work functions were 0.2 eV too low on average and up to 0.7 (37 faces of 16 crystals), and five elements' mean surface energies within 21% of measurement; compounds' are untested."}, "notes": ["The surface stress is rough: in our test on one face of a metal, it went from 0.8 to 1.9 N/m with the mesh and the thickness.", "The cut breaks 15.3 Sr–Ag (3.26 to 3.95 Å) and 10.6 Sr–Sr (3.84 to 4.35 Å) bonds per nm², for the two new faces together.", "The slab's two sides differ, so its energy and stress are their means, and any pair of numbers is in the order of the terminations.", "The slab is bare and stoichiometric. A learned potential (PET-OMat) chose its cut and starting positions, from which r²SCAN relaxed it, with its middle held. A reconstruction may have been missed, and no other thickness was tried."], "caution": "The crystal's structure or ground state is in some doubt; see the notes after the results.", "structure": {"cell": {"a": 10.006, "c": 18.578}, "sites": [["Sr", "3a", 0, 0, 0], ["Sr", "6c", 0, 0, 0.2067], ["Sr", "18f", 0.0191, 0.2598, 0.5943], ["Ag", "18f", 0.0259, 0.6006, 0.5618]], "relaxed_in": "r²SCAN", "starting_structure": "a measured one from the Crystallography Open Database", "slab": {"atoms": 30, "thickness_A": 12.7, "surface_cell": {"a": 8.47, "b": 10.01, "gamma": 90.0}}}, "values": {"mean_surface_energy_J_per_m2": 0.53, "work_function_eV": [2.73, 2.98], "mean_tensile_surface_stress_averaged_over_directions_N_per_m": 0.2, "outer_atoms_move_out_from_slab_middle_A": [{"Sr": -0.14}, {"Ag": -0.16}]}, "ground_state": {"method": "r²SCAN", "program": "dft", "energy_above_hull_meV_per_atom": 0, "magnetic_order": "none"}, "notes_on_the_results": {"notes": ["Another cut of this face gives 0.53 J/m², as the mean of its two sides.", "Another cut of this face gives 0.61 J/m².", "The remaining notes are on the crystal's structure and ground state.", "Learned potentials relaxed some other structures of this formula and put them higher, and DFT didn't calculate them, so one may still be lower."]}, "run_times": {"this_property": ["The learned potential PET-OMat, first guess at the structure, which DFT may not use (15 atoms): 8 s on 4 vCPUs (Intel Xeon).", "The learned potential PET-OMat, screening and relaxations of candidate slabs, 3 runs (at most 112 atoms): from 59 s (1 face) to 2.9 min (15 faces) on 16 vCPUs, summing to 4.9 min.", "r²SCAN relaxation in a fixed cell (30 atoms, 25 k-points, cell with vacuum, 4 steps): 63 s on 16 vCPUs (AMD EPYC).", "r²SCAN single point, 2 runs: 2.5 min (15 atoms, 441 k-points) and 3.2 min (30 atoms, 49 k-points, cell with vacuum) on 4 vCPUs (Intel Xeon 6975P-C).", "r²SCAN single point (30 atoms, 264 k-points): 2.8 min on 16 vCPUs (Intel Xeon).", "r²SCAN relaxation in a fixed cell, 5 runs (cell with vacuum): from 42 s (30 atoms, 16 k-points, 4 steps) to 3.0 min (60 atoms, 12 k-points, 5 steps) on 16 vCPUs (AMD EPYC), summing to 9.6 min.", "r²SCAN single point, 8 runs: from 41 s (30 atoms, 36 k-points, cell with vacuum) to 3.0 min (60 atoms, 24 k-points, cell with vacuum) on 16 vCPUs (AMD EPYC), summing to 14 min.", "Together these used 8.9 vCPU-hours.", "These runs were for 6 cuts of its faces together."]}}